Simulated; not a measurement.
{"formula": "La6SnO12", "space_group": "P-1", "property": "phonon spectrum", "method": {"name": "harmonic phonons by finite displacements in r²SCAN", "program": "Our DFT code for the forces and phonopy 4.13 for the interpolation, with our own scripts for the force constants and sums", "known_error": "In our tests of r²SCAN, 11 of 136 crystals with a measured structure had an imaginary mode, and in 7 crystals whose lowest mode was at 20i to 73i cm⁻¹, VASP's lay within 9 cm⁻¹ of it."}, "notes": ["The force constants are from frozen waves at 8 distinct wavevectors, on a superlattice that is at least 13 Å across.", "The electrons are smeared by 0.15 eV, which weakens any anomaly that comes from the Fermi surface.", "The zone's boundary is listed only where a wave doubles the cell.", "The k-points can move a metal's low modes far: in our tests a denser mesh raised one by half in one metal, and made a large imaginary one real in another.", "The spectrum is that of this magnetic state, and weak moments that the real metal lacks could hide an instability.", "The dispersion's lines are in the reciprocal axes of the conventional cell, and run from Γ up to the wave that doubles the primitive cell. A point with * is interpolated, which is least sure for the lowest branches, and can make a real mode imaginary.", "A negative frequency is an imaginary one.", "Wavevectors q are in the reciprocal axes of the conventional cell.", "The values leave out spin–orbit coupling.", "The remaining notes are on the crystal's structure and ground state.", "Without a U, r²SCAN can turn an insulating oxide or halide with moments into a metal.", "r²SCAN can give a metal moments that are too large, or that the real one lacks, and can choose the wrong order."], "caution": "Some of these results are doubtful; see the notes after them.", "structure": {"cell": {"a": 6.768, "b": 6.866, "c": 6.971, "alpha": 98.91, "beta": 101.46, "gamma": 96.77}, "sites": [["La", "2i", 0.1483, 0.6084, 0.2817], ["La", "2i", 0.2963, 0.1352, 0.5986], ["La", "2i", 0.3901, 0.7045, 0.8585], ["Sn", "1a", 0, 0, 0], ["O", "2i", 0.0449, 0.7013, 0.9376], ["O", "2i", 0.0606, 0.9586, 0.2959], ["O", "2i", 0.154, 0.4407, 0.5753], ["O", "2i", 0.2965, 0.0647, 0.9554], ["O", "2i", 0.4119, 0.8224, 0.5612], ["O", "2i", 0.4566, 0.5986, 0.1808]], "relaxed_in": "r²SCAN", "starting_structure": "a calculated one from the Alexandria database"}, "values": {"has_imaginary_modes": true, "most_imaginary_frequency_cm-1": -221, "most_imaginary_at": "Γ", "highest_frequency_cm-1": 561, "optical_frequencies_at_gamma_cm-1": [-221, 90, 99, 103, 110, 113, 114, 116, 119, 130, 132, 148, 149, 154, 168, 172, 182, 184, 189, 203, 211, 212, 222, 224, 244, 245, 267, 272, 283, 284, 286, 289, 291, 302, 302, 307, 311, 316, 326, 331, 348, 351, 383, 389, 412, 419, 427, 438, 468, 483, 491, 496, 506, 561], "frequencies_at_zone_boundary_cm-1": {"q = (0, 1/2, 0)": [-220, 64, 66, 71, 75, 95, 96, 97, 101, 113, 114, 120, 120, 130, 147, 157, 158, 160, 170, 176, 192, 194, 197, 208, 214, 214, 231, 231, 257, 264, 269, 277, 278, 287, 292, 297, 298, 304, 310, 316, 324, 332, 339, 345, 348, 377, 388, 404, 419, 423, 455, 469, 471, 480, 499, 524, 554], "q = (0, 0, 1/2)": [-180, 45, 61, 72, 74, 87, 95, 96, 102, 116, 123, 124, 124, 129, 137, 147, 156, 160, 174, 178, 184, 188, 197, 211, 215, 222, 235, 236, 246, 252, 275, 276, 277, 280, 292, 297, 301, 304, 316, 324, 328, 333, 341, 354, 370, 370, 377, 401, 420, 425, 440, 449, 467, 491, 501, 534, 550], "q = (0, 1/2, 1/2)": [-180, 40, 76, 85, 87, 89, 96, 99, 101, 112, 113, 122, 129, 130, 137, 140, 158, 163, 165, 183, 184, 186, 190, 204, 217, 228, 233, 239, 250, 251, 268, 270, 272, 283, 287, 290, 293, 309, 316, 321, 328, 337, 341, 348, 351, 389, 400, 403, 423, 427, 451, 459, 469, 483, 517, 533, 538], "q = (1/2, 0, 0)": [-118, 51, 65, 74, 74, 87, 89, 93, 103, 118, 120, 122, 126, 129, 137, 144, 156, 166, 175, 184, 190, 191, 207, 208, 211, 216, 231, 233, 253, 258, 266, 270, 276, 277, 287, 289, 289, 308, 320, 322, 329, 331, 332, 345, 351, 368, 370, 400, 415, 433, 459, 468, 469, 471, 506, 533, 555], "q = (1/2, 1/2, 0)": [-110, 48, 71, 76, 81, 92, 96, 99, 110, 112, 113, 124, 126, 130, 135, 148, 148, 157, 166, 179, 192, 202, 203, 210, 212, 221, 221, 230, 246, 253, 268, 273, 275, 283, 284, 291, 293, 296, 304, 321, 327, 335, 348, 352, 355, 368, 377, 408, 413, 419, 446, 463, 473, 508, 519, 528, 539], "q = (1/2, 1/2, 1/2)": [-89, 53, 80, 83, 92, 93, 101, 103, 104, 110, 112, 113, 117, 125, 128, 134, 161, 169, 172, 177, 180, 191, 193, 197, 208, 210, 228, 237, 251, 259, 266, 267, 280, 282, 288, 295, 297, 308, 311, 315, 322, 332, 339, 343, 367, 387, 393, 403, 419, 426, 442, 465, 467, 500, 501, 530, 541], "q = (1/2, 0, 1/2)": [-64, 49, 76, 78, 84, 89, 97, 97, 101, 111, 115, 116, 126, 135, 139, 147, 159, 160, 168, 172, 180, 186, 198, 208, 223, 224, 230, 234, 250, 256, 268, 276, 278, 279, 284, 298, 299, 304, 314, 315, 316, 336, 342, 356, 366, 377, 393, 403, 410, 411, 447, 456, 458, 493, 515, 534, 541]}, "dispersion_cm-1": {"(ζ, 0, 0)": {"ζ = 0": [-221, 0, 0, 0, 90, 99, 103, 110, 113, 114, 116, 119, 130, 132, 148, 149, 154, 168, 172, 182, 184, 189, 203, 211, 212, 222, 224, 244, 245, 267, 272, 283, 284, 286, 289, 291, 302, 302, 307, 311, 315, 326, 331, 348, 351, 383, 389, 412, 419, 427, 438, 468, 483, 491, 496, 506, 561], "ζ = 1/4*": [-179, 27, 40, 66, 84, 91, 95, 103, 105, 109, 115, 118, 127, 136, 139, 153, 155, 166, 172, 183, 186, 194, 203, 207, 215, 223, 226, 241, 251, 258, 265, 273, 278, 287, 290, 290, 295, 305, 315, 315, 325, 327, 330, 347, 356, 374, 379, 404, 414, 436, 454, 459, 474, 480, 504, 520, 559], "ζ = 1/2": [-118, 51, 65, 74, 74, 87, 89, 93, 103, 118, 120, 122, 126, 129, 137, 144, 156, 166, 175, 184, 190, 191, 207, 208, 211, 216, 231, 233, 253, 258, 266, 270, 276, 277, 287, 289, 289, 308, 320, 322, 329, 331, 332, 345, 351, 368, 370, 400, 415, 433, 459, 468, 469, 471, 506, 533, 555]}, "(0, ζ, 0)": {"ζ = 0": [-221, 0, 0, 0, 90, 99, 103, 110, 113, 114, 116, 119, 130, 132, 148, 149, 154, 168, 172, 182, 184, 189, 203, 211, 212, 222, 224, 244, 245, 267, 272, 283, 284, 286, 289, 291, 302, 302, 307, 311, 315, 326, 331, 348, 351, 383, 389, 412, 419, 427, 438, 468, 483, 491, 496, 506, 561], "ζ = 1/4*": [-220, 36, 38, 63, 84, 92, 101, 103, 105, 109, 116, 118, 127, 135, 143, 152, 159, 167, 169, 180, 188, 190, 203, 208, 213, 217, 230, 235, 249, 267, 272, 278, 284, 286, 289, 294, 300, 303, 311, 315, 320, 328, 333, 342, 361, 368, 394, 401, 418, 431, 452, 462, 475, 489, 498, 514, 558], "ζ = 1/2": [-220, 64, 66, 71, 75, 95, 96, 97, 101, 113, 114, 120, 120, 130, 147, 157, 158, 160, 170, 176, 192, 194, 197, 208, 214, 214, 231, 231, 257, 264, 269, 277, 278, 287, 292, 297, 298, 304, 310, 316, 324, 332, 339, 345, 348, 377, 388, 404, 419, 423, 455, 469, 471, 480, 499, 524, 554]}, "(0, 0, ζ)": {"ζ = 0": [-221, 0, 0, 0, 90, 99, 103, 110, 113, 114, 116, 119, 130, 132, 148, 149, 154, 168, 172, 182, 184, 189, 203, 211, 212, 222, 224, 244, 245, 267, 272, 283, 284, 286, 289, 291, 302, 302, 307, 311, 315, 326, 331, 348, 351, 383, 389, 412, 419, 427, 438, 468, 483, 491, 496, 506, 561], "ζ = 1/4*": [-201, 30, 37, 67, 81, 92, 97, 103, 109, 111, 114, 120, 125, 133, 144, 155, 160, 163, 170, 179, 183, 189, 199, 209, 213, 222, 230, 239, 244, 263, 271, 276, 279, 287, 293, 293, 300, 305, 310, 319, 326, 329, 334, 345, 359, 374, 395, 404, 415, 435, 444, 451, 467, 491, 504, 519, 557], "ζ = 1/2": [-180, 45, 61, 72, 74, 87, 95, 96, 102, 116, 123, 124, 124, 129, 137, 147, 156, 160, 174, 178, 184, 188, 197, 211, 215, 222, 235, 236, 246, 252, 275, 276, 277, 280, 292, 297, 301, 304, 316, 324, 328, 333, 341, 354, 370, 370, 377, 401, 420, 425, 440, 449, 467, 491, 501, 534, 550]}}, "density_of_states": {"bin_width_cm-1": 40, "percent_of_modes": [0, 5, 14, 9, 10, 9, 9, 12, 9, 4, 5, 5, 4, 3, 0], "percent_imaginary": 1.8}, "mean_frequency_cm-1": null, "zero_point_energy_meV_per_atom": null, "vibrational_entropy_J_per_K_mol_atoms": null, "isochoric_heat_capacity_J_per_K_mol_atoms": null}, "ground_state": {"method": "r²SCAN", "program": "our DFT code", "energy_above_hull_meV_per_atom": 102, "magnetic_order": "antiferromagnetic"}, "notes_on_the_results": {"notes": ["The imaginary modes weren't calculated again with more k-points, although too few can make one where the bands are steep.", "There are imaginary modes at 8 of the 8 wavevectors that were calculated. The lowest calculated mode is 221i cm⁻¹ at Γ. It has 48% of its kinetic energy on Sn, 38% on O and 14% on La. O moves furthest. So in r²SCAN the crystal would distort at 0 K, but that functional can invent such a mode in a magnetic metal. In our test it gave a stable ferromagnet (hcp Co) a mode of about 250i cm⁻¹ in two codes, where PBEsol has a real one at 266 cm⁻¹.", "The sums over the modes don't count as values, since they need every mode to be real. With every imaginary mode, which is 1.8% of all, taken as a real one of the same size, the sums over the zone give a mean frequency of 257 cm⁻¹, a zero-point energy of 47.7 meV per atom, and at 298 K an entropy of 25.3 and a heat capacity of 21.5 J/(K·mol of atoms).", "It's calculated as a metal, without LO–TO splitting, so if the real crystal has a gap, the top of each band of modes may be too low.", "The forces are those of its calculated antiferromagnetic order at 0 K.", "The remaining notes are on the crystal's structure and ground state.", "The crystal's relaxation began in space group R-3 with 19 atoms in the primitive cell, and didn't keep that symmetry.", "Against the structure on which the magnetic orders were first compared, the lowest one's relaxation strains the crystal by up to 3.3% and shifts atoms by up to 0.17 Å.", "The ground state's Fermi level lies about 0.2 eV below a gap of about 0.6 eV, with 2 holes between them for every 38 atoms."]}, "run_times": {"this_property": ["Our DFT code, r²SCAN single point, 271 runs (spin-polarised): from 48 s (38 atoms, 72 k-points) to 3.4 min (76 atoms, 36 k-points) on 16 vCPUs (AMD EPYC), summing to 9.3 h.", "phonopy, phonon spectrum and thermal properties from given force constants (19 atoms): 4 s on 4 vCPUs (Intel Xeon).", "phonopy, phonon density of states from given force constants (19 atoms): 2 s on 4 vCPUs (Intel Xeon).", "phonopy, phonon dispersion from given force constants (19 atoms): 2 s on 4 vCPUs (Intel Xeon).", "Together these used 148 vCPU-hours."]}}